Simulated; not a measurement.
{"formula": "C8H4Cu2IN5", "space_group": "C2/c", "property": "magnetic ground state among collinear orders", "method": {"name": "r²SCAN+rVV10", "program": "dft", "known_error": "On insulators without a U in our tests, it told rightly whether a magnet has a net moment or is an antiferromagnet in 124 of 135, missed measured ordered moments by 0.4 μB on average, and gave an order to 9 of 22 that really have none. Its competing phases and elements may have used any of our builds. Put on one zero, their energies agreed within 0.13 meV per atom in nine of ten, but about one magnetic run in fifty ended in another state."}, "notes": ["The values leave out spin–orbit coupling.", "r²SCAN binds monovalent Cu in halides too weakly against divalent Cu and the metal, by 0.3 to 0.5 eV for each Cu atom in our tests against measurement. So it makes the real CuCl, CuBr and CuI unstable, and halides with less Cu too stable.", "r²SCAN+rVV10 puts Cu's and Ag's filled d levels too high, so such a compound's gap is typically 0.6 to 1.1 eV too narrow, and can close."], "caution": "Some of these results are doubtful; see the notes after them.", "values": {"magnetic_order": "none", "kind_of_order_is_decided_in_this_method": true, "net_moment_μB_per_formula_unit": 0.0}, "structure": {"cell": {"a": 20.699, "b": 8.647, "c": 11.743, "beta": 110.87}, "sites": [["Cu", "8f", 0.1543, -0.003, 0.2318], ["Cu", "8f", 0.2488, 0.3317, 0.4077], ["C", "8f", 0.0182, 0.1441, 0.5848], ["C", "8f", 0.0405, 0.2411, 0.9595], ["C", "8f", 0.0512, 0.3402, 0.0591], ["C", "8f", 0.0877, 0.2362, 0.8991], ["C", "8f", 0.1092, 0.4343, 0.0958], ["C", "8f", 0.1458, 0.331, 0.937], ["C", "8f", 0.1562, 0.4305, 0.0359], ["C", "8f", 0.1932, 0.3275, 0.8704], ["N", "8f", 0.0656, 0.064, 0.6276], ["N", "8f", 0.1954, 0.2155, 0.7927], ["N", "8f", 0.2307, 0.1075, 0.2045], ["N", "8f", 0.2387, 0.4391, 0.8727], ["N", "8f", 0.2423, 0.2605, 0.7457], ["H", "8f", 0.0145, 0.342, 0.1057], ["H", "8f", 0.0786, 0.1587, 0.823], ["H", "8f", 0.1181, 0.5108, 0.1729], ["H", "8f", 0.2016, 0.504, 0.0661], ["I", "8f", 0.1364, 0.1875, 0.3998]], "relaxed_in": "r²SCAN+rVV10", "starting_structure": "a measured one from the Crystallography Open Database"}, "ground_state": {"method": "r²SCAN+rVV10", "program": "dft", "energy_above_hull_meV_per_atom": 275}, "notes_on_the_results": {"notes": ["Its volume ends 5% smaller than in the measured structure from which it began.", "No moments survive from a start with parallel spins."]}}